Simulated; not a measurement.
{"formula": "Ba4AsPO", "space_group": "Cmcm", "property": "large polarons", "method": {"name": "r²SCAN+rVV10, by Fröhlich's model and Feynman's solution of it, from the band masses, the Born charges and the vibrations at Γ, with the response to a field in r²SCAN", "program": "dft", "known_error": "In our tests on six simple semiconductors and halides, the electrons' coupling lay within 20% of the value that follows from measurements in five (listed by Devreese, arXiv:cond-mat/0004497) and was half of it in CuCl (whose measured phonon we took from memory), and holes, edges of d or f bands and compounds of Pb, Bi or Po weren't tested."}, "notes": ["Spin–orbit coupling is left out. Where an edge is made of the levels of As, other than s levels, it can change that carrier's mass severalfold, and the other values change with the mass.", "Masses are in electron masses, at the polar phonons' energy from each band edge, and α is the Fröhlich coupling. The model leaves out short-range forces, which can trap a carrier whatever its α.", "Here k is in the reciprocal vectors of the cell that is given."], "caution": "Some of these results are doubtful; see the notes after them.", "values": {"electron_frohlich_coupling": null, "electron_polaron_binding_meV": null, "electron_polaron_mass_m_e": null, "hole_frohlich_coupling": null, "hole_polaron_binding_meV": null, "hole_polaron_mass_m_e": null, "mean_longitudinal_polar_phonon_meV": null}, "structure": {"cell": {"a": 7.232, "b": 17.072, "c": 7.236}, "sites": [["Ba", "4c", 0, 0.0708, 0.25], ["Ba", "4c", 0, 0.4232, 0.25], ["Ba", "8d", 0.25, 0.25, 0], ["As", "4c", 0, 0.6135, 0.25], ["P", "4c", 0, 0.8847, 0.25], ["O", "4c", 0, 0.2551, 0.25]], "relaxed_in": "r²SCAN+rVV10", "starting_structure": "a calculated one from the Alexandria database"}, "ground_state": {"method": "r²SCAN+rVV10", "program": "dft", "energy_above_hull_meV_per_atom": 8, "magnetic_order": "none"}, "notes_on_the_results": {"notes": ["A vibration at Γ is imaginary, at 81i cm⁻¹, so the crystal would distort. That vibration's kinetic energy is 78% O and 19% Ba.", "ε∞ is 7.49. What follows is for the undistorted crystal, and leaves out any vibration that stays imaginary with the long wave's own field. By the others, 1/ε∞ − 1/ε₀, as a mean over directions, is 0.155, which is over 1/ε∞, as it can be only in an unstable crystal. The longitudinal polar modes that screen most lie between 4 and 38 meV. One mean stands for them only roughly. Of all this, only ε∞ counts as a value.", "Electrons, at the zone-boundary point k = (0, 1, 0): the conductivity mass is 0.27, and α uses ⟨√m⟩² = 0.30. Summed over the polar modes, α is 3.30, and with a mean phonon of 13 meV the length √(ħ/2mω) is 31.6 Å. The polaron is bound by 44.6 meV, and its mass is 0.52. By direction and band, the masses run from about 0.20 to 0.78 or more, so one mass stands for them only roughly. None of these numbers for the electrons counts as a value, since the crystal would distort.", "Holes, at the zone-boundary point k = (0, 1, 0): the conductivity mass is 0.42, and α uses ⟨√m⟩² = 0.48, over 2 bands. Summed over the polar modes, α is 4.29, and with a mean phonon of 13 meV the length √(ħ/2mω) is 25.1 Å. The polaron is bound by 58.0 meV, and its mass is 1.2. The bands' mixing, which is left out, would make the polaron heavier. By direction and band, the masses run from about 0.17 to 1.8 or more, so one mass stands for them only roughly. Another valley at a point near k = (0.24, 1, 0.23), 0.09 eV further from the gap, is left out. None of these numbers for the holes counts as a value, since the crystal would distort.", "With so narrow a calculated gap, ε∞ and a light band's mass can be far off, and the polarons' values with them.", "The remaining notes are on the crystal's structure and ground state.", "At its size, the gap in r²SCAN+rVV10 is typically 20 to 40% too narrow, by our tests, and can be under half the real one."]}, "run_times": {"this_property": ["r²SCAN+rVV10 finite-difference Γ-point phonons with their ground state (14 atoms, 75 k-points): 4.0 min on 16 vCPUs (Intel Xeon).", "r²SCAN DFPT permittivity and Born charges with their ground state (14 atoms, 75 k-points, further k-points of its own for the field's response): 94 s on 16 vCPUs (AMD EPYC).", "r²SCAN+rVV10 single point with band energies (14 atoms, 24 k-points, bands at 56 k-points): 17 s on 16 vCPUs (Intel Xeon).", "r²SCAN+rVV10 single point with band energies, 3 runs (14 atoms, 24 k-points): from 26 s (bands at 10 k-points) to 32 s (bands at 17 k-points) on 4 vCPUs (Intel Xeon), summing to 89 s.", "Together these used 1.7 vCPU-hours."]}}